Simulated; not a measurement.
{"property": "binding of a point defect to a dislocation", "host": "Si", "host_structure": "diamond-cubic", "dislocation": "30° Shockley partial", "burgers_vector": "1/6⟨112⟩, 2.22 Å long", "line": "⟨110⟩", "glide_plane": "{111}", "form": "glide set, with its core atoms paired along the line", "defect": "Zn in place of Si", "series": ["Substitutes for Si, and its vacancy, at the 30° Shockley partial in Si, by defect", "Zn in place of Si at the dislocations of Si, by dislocation", "Substitutional Zn at the 30° Shockley partial in diamond-cubic elements, by host"], "definition": "The defect's energy in the perfect crystal less that at its best place found at the core, each over the same cell without it, so that a positive value means attraction. The defect is defined by the atoms added and removed, and may take any shape. The main value has the Fermi level at the middle of each method's own gap, and on each side the charge that HSE06 makes stable there, among those found. The cores' own bands keep their filling.", "cell": "A periodic cell of 576 atoms, 15.4 Å long along the line, has two straight dislocations of opposite sign, joined by a ribbon of intrinsic stacking fault. Each lies 18 Å from the nearest other, and the cell was strained to cancel its mean stress, except along the line. One dislocation takes the defect.", "method": "Plane-wave PAW DFT in our DFT code, at 0 K, with no vibrations or spin–orbit coupling. Every run has a cutoff of 330 eV (the middle of its fade, and below the program's default for many elements) and Gaussian smearing of 0.01 eV. r²SCAN relaxed the structures, at its own lattice. The values in HSE06 and a dielectric-dependent r²SCAN hybrid (8.5% exact exchange, which is 1/ε∞ in r²SCAN) are single points on those. Each supercell's energy follows our DFT code's search for lower electronic states, magnetic ones included. The reference is a perfect supercell of 576 atoms with the same length along the line. Forces are under 0.02 eV/Å, at the k-point (¼, ¼, ¼). Charged cells have Kumagai and Oba's correction, with r²SCAN's static permittivity (a mean of 11.7), and the two cells are aligned by the potential at the atoms farthest from the cores. A charge counts only where our own test finds its carriers bound to the defect, and not spread through the cell or along a core. A carrier that only a hybrid's own relaxation would trap is missed.", "search": "At the core the learned potential PET-MAD made 79 relaxations, from unlike sites and from random leaps. At each charge of the main search another learned potential relaxed 59 starts. DFT relaxed 19 structures: the lowest of those and some sites picked for their strain or bonding, and at other charges its own lowest and some with a bond opened. The perfect crystal was searched likewise, with 9 in DFT.", "known_errors": "This kind of calculation missed its small check against measurements. In Si, r²SCAN binds neutral O 44% and neutral B 90% more strongly than measured, and neutral Au 53% more weakly, though measurements average over sites. A weaker check of sites, mostly against images of nitride alloys, passed with 9 of 10: in eight cases in GaN, AlN and diamond (four from one experiment) r²SCAN puts the solute on the observed side of the core, as its size alone would, and in GaN it picks the dislocation that gathers more Al, but not the one that gathers more Mg. Binding energies in other hosts, and the charge levels, are unchecked. In 15 repeats, a cell with 1.8 times the atoms changed r²SCAN's binding by 0.025 eV (3%) on average, and by up to 0.08 eV (20%) for a charged dopant in GaAs. In 5, a longer line changed it by 0.016 eV (1%) on average. In 29 random cases, two searches from different seeds, one twice as wide and neither with exchanges of atoms, gave main values within 0.05 eV in 25. For a vacancy and an interstitial in SiC they differed by 0.6 and 0.7 eV (19 and 66%). In 6 cases the energy at some charge differed by over 0.1 eV, so the other charges and the levels are less sure. On 67 bindings in 14 semiconductors, r²SCAN in VASP differed by 0.024 eV (2%) on average, and at most by 0.18 eV (43%), for Cu in InP. That leaves out five in which VASP ended in another spin state, and those in which it gave no value. In 58 tests of r²SCAN, PBEsol and RPBE on small cells, these settings gave forces within 0.5% of those at 600 eV with the default cores.", "charge": {"at_the_core": 0, "in_the_perfect_crystal": -1}, "binding_energy_eV": {"r²SCAN": 0.82, "HSE06": 0.88, "dielectric-dependent r²SCAN hybrid": 0.82}, "agreement": "All find attraction. They span 0.06 eV, or 7% of their mean size.", "by_charge": {"+2": {"r²SCAN at the core": "leaves holes in a band", "r²SCAN in the perfect crystal": "4 Si at 2.35–2.40 Å, 0.0 μB, and metastable, as freeing carriers to a band gains 0.10 eV"}, "+1": {"r²SCAN at the core": "not calculated", "r²SCAN in the perfect crystal": "4 Si at 2.36–2.42 Å, 1.0 μB"}, "0": {"r²SCAN at the core": "4 Si at 2.39–2.45 Å, 0.0 μB", "r²SCAN in the perfect crystal": "4 Si at 2.36–2.39 Å, 0.0 μB", "binding_eV": {"r²SCAN": 1.05, "HSE06": 1.23}}, "−1": {"r²SCAN at the core": "4 Si at 2.38–2.43 Å, 1.0 μB", "r²SCAN in the perfect crystal": "4 Si at 2.34–2.45 Å, 1.0 μB", "binding_eV": {"r²SCAN": 0.75, "HSE06": 0.81}}, "−2": {"r²SCAN at the core": "4 Si at 2.34–2.40 Å, 0.0 μB", "r²SCAN in the perfect crystal": "4 Si at 2.33–2.34 Å, 0.0 μB", "binding_eV": {"r²SCAN": 0.41, "HSE06": 0.47}}}, "charge_levels": {"about": "Transitions between the charges that count, in eV above the perfect crystal's valence edge, so with no shallow, hydrogen-like ones. HSE06 has only the charges that r²SCAN makes stable in or near its gap, at the core or in the crystal. The core's are given only within the window in which the clean core stays neutral, as judged by the clean array's bands and by opening a bond to trap two carriers.", "r²SCAN": {"crystal's_gap": 0.77, "in_the_perfect_crystal": {"+1/0": 0.01, "0/−1": 0.16, "−1/−2": 0.45}, "window": [0.14, 0.73], "at_the_core": {"0/−1": 0.46}, "binding_eV_with_the_Fermi_level_at_the_window's_ends": [1.05, 0.47]}, "HSE06": {"crystal's_gap": 1.15, "in_the_perfect_crystal": {"+1/0": 0.04, "0/−1": 0.23, "−1/−2": 0.65}, "window": [0.16, 1.11], "at_the_core": {"0/−1": 0.65, "−1/−2": 0.99}, "binding_eV_with_the_Fermi_level_at_the_window's_ends": [1.23, 0.47]}}, "by_place": {"about": "r²SCAN's binding at each unlike place that it relaxed, with the charge 0 there and in the perfect crystal.", "columns": ["x from the core's middle (Å)", "y", "the clean site's volume (% over the crystal's)", "nearest atoms", "binding (eV)"], "rows": [[2.0, -0.2, 8.2, "4 Si at 2.39–2.45 Å", 1.05], [-1.9, -0.2, 8.3, "4 Si at 2.39–2.43 Å", 0.86], [1.7, -2.5, 5.3, "4 Si at 2.37–2.49 Å", 0.8], [-0.5, -3.2, 5.3, "4 Si at 2.40–2.47 Å", 0.62], [0.0, 0.8, 1.1, "4 Si at 2.34–2.54 Å", 0.53], [-1.1, 3.9, -5.0, "4 Si at 2.33–2.43 Å", 0.18], [-9.5, -8.9, 0.1, "4 Si at 2.33–2.42 Å", 0.08, "between the dislocations"]]}, "structures_in_r²SCAN": {"about": "Of the main states. Atoms are given in Å from the guest, with z along the line, and at the core y normal to {111}. The crystal's nearest neighbours are 2.36 Å apart. A Löwdin charge depends on its basis, and suits only a comparison of the two places.", "clean_core": {"period_ang": 7.7, "in_7.70_ang_of_line": {"rings_of_3_4_5_or_7_atoms": {"5": 3}, "atoms_without_their_four_usual_neighbours": {}}, "shortest_and_longest_bonds_ang": {"Si–Si": [2.31, 2.46]}, "least_and_greatest_bond_angle_deg": [90, 126]}, "at_the_core": {"ang_from_the_core's_middle": 2.0, "side": "level with its middle", "clean_site's_Voronoi_volume_percent_over_the_crystal's": 8.2, "clean_site's_neighbours": {"Si": 4}, "electron's_potential_energy_at_the_clean_site_over_the_far_atoms'_eV": -0.14, "nearest_atoms": "4 Si at 2.39–2.45 Å", "ang_off_its_site": 0.04, "host_atoms_that_moved_over_0.3_bonds": 0, "Lowdin_charge_e": 1.23, "moment_added_to_the_cell_muB": 0.0, "atoms": ["Zn 0.00 0.00 0.00", "Si -0.32 -2.29 -0.58", "Si 1.22 0.76 -1.91", "Si -1.89 0.96 1.18", "Si 1.23 0.94 1.90", "Si 0.87 -3.05 1.39", "Si -1.88 3.21 0.42", "Si 3.37 0.03 1.72", "Si 0.16 0.04 3.79", "Si 1.36 3.15 -1.77", "Si 0.20 -0.01 -3.92", "Si 3.40 0.01 -2.09", "Si 0.31 4.01 0.18", "Si -3.96 0.02 0.71", "Si 0.89 -3.14 -2.40", "Si -0.20 -2.28 3.35", "Si -2.54 -3.08 -0.85", "Si 1.39 3.26 2.10", "Si -1.91 1.04 3.59", "Si 3.15 -2.33 1.51"]}, "in_the_perfect_crystal": {"nearest_atoms": "4 Si at 2.34–2.45 Å", "ang_off_its_site": 0.08, "host_atoms_that_moved_over_0.3_bonds": 0, "Lowdin_charge_e": 1.25, "moment_added_to_the_cell_muB": 1.0, "guest's_Hirshfeld_moment_muB": 0.12, "charge_correction_eV": 0.07, "atoms": ["Zn 0.00 0.00 0.00", "Si 1.17 -0.82 1.84", "Si -2.18 -0.83 -0.11", "Si 0.07 2.34 -0.12", "Si 1.15 -0.79 -2.01", "Si -1.05 3.11 1.81", "Si -3.29 -0.04 1.82", "Si 0.06 -0.04 3.77", "Si 1.16 -3.16 1.90", "Si -2.22 -3.16 -0.06", "Si 3.37 -0.03 1.89", "Si -3.32 -0.03 -1.98", "Si 1.13 -3.14 -1.97", "Si 2.25 3.16 -0.07", "Si -1.07 3.15 -1.99", "Si 3.36 -0.01 -1.97", "Si 0.03 -0.01 -3.90"]}}, "run_times": ["r²SCAN relaxation of the host alone in the dipole's cell, with a search for lower electronic states, in our DFT code (576 atoms): 293 s on 32 vCPUs (AMD EPYC).", "a search of a defect's sites and shapes, with the learned potential PET-MAD, 2 runs (576 atoms): 184 to 296 s each on 16 vCPUs (AMD EPYC).", "r²SCAN relaxation of the defect in the dipole's cell, with a search for lower electronic states, in our DFT code, 19 runs (576 atoms): 26 to 68 s each on one H100.", "relaxations with a learned potential, and not DFT, 9 runs (576 atoms): 4 to 12 s each on one shared H100.", "HSE06 single point of the defect in the dipole's cell, with a search for lower electronic states, in our DFT code, 3 runs (576 atoms): 48 to 52 s each on one H100.", "HSE06 single point of the host alone in the dipole's cell, with a search for lower electronic states, in our DFT code (576 atoms): 46 s on one H100.", "r²SCAN relaxation of carriers that the clean core traps, in the dipole's cell, with a search for lower electronic states, in our DFT code, 2 runs (576 atoms): 335 to 360 s each on 32 vCPUs (AMD EPYC).", "dielectric-dependent r²SCAN hybrid single point of the defect in the dipole's cell, with a search for lower electronic states, in our DFT code (576 atoms): 62 s on one H100.", "dielectric-dependent r²SCAN hybrid single point of the host alone in the dipole's cell, with a search for lower electronic states, in our DFT code (576 atoms): 57 s on one H200.", "r²SCAN relaxation of the host alone in the perfect supercell, with a search for lower electronic states, in our DFT code (576 atoms): 321 s on 32 vCPUs (AMD EPYC).", "r²SCAN relaxation of the defect in the perfect supercell, with a search for lower electronic states, in our DFT code, 9 runs (576 atoms): 27 to 103 s each on one H100.", "HSE06 single point of the defect in the perfect supercell, with a search for lower electronic states, in our DFT code, 5 runs (576 atoms): 48 to 642 s each on one H100.", "HSE06 single point of the host alone in the perfect supercell, with a search for lower electronic states, in our DFT code (576 atoms): 47 s on one H100.", "dielectric-dependent r²SCAN hybrid single point of the defect in the perfect supercell, with a search for lower electronic states, in our DFT code (576 atoms): 71 s on one H100.", "dielectric-dependent r²SCAN hybrid single point of the host alone in the perfect supercell, with a search for lower electronic states, in our DFT code (576 atoms): 56 s on one H200."]}